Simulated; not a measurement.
{"formula": "Ba2LaInSe4", "space_group": "P2/m", "property": "refractive index and optical absorption", "method": {"name": "r²SCAN+rVV10 by independent particles, moved to HSE06's gap, without excitons, local fields, phonons or spin–orbit coupling", "program": "dft", "known_error": "In our tests on 54 crystals with direct gaps over 1.2 eV, it missed the refractive index measured below the gap by 3% on average, while Abbe numbers were about a quarter too high, and absorption near the edge was often only half the measured."}, "notes": ["r²SCAN+rVV10 misplaces the f levels of La, so the transitions from or to them are unreliable.", "Coordinates of k are in the reciprocal axes of the conventional cell."], "caution": "The crystal's structure or ground state is in some doubt; see the notes after the results.", "values": {"refractive_index_at_long_wavelengths": 2.59, "electronic_permittivity": 6.73, "refractive_index_at_589_nm": 2.95, "refractive_index_at_589_nm_by_polarisation": {"nearly perpendicular to the bc plane": 2.85, "along b": 2.88, "at 3° from c": 3.14}, "birefringence_at_long_wavelengths": 0.159, "birefringence_at_589_nm": 0.288, "abbe_number": null, "onset_of_direct_absorption_at_1_per_μm_eV": 1.83, "onset_above_band_gap_eV": 1.31, "onset_of_direct_absorption_at_10_per_μm_eV": 2.37, "direct_absorption_at_589_nm_per_μm": 4.8, "efficiency_of_an_ideal_solar_cell_0.5_μm_thick_by_direct_absorption_percent": 5.0}, "structure": {"cell": {"a": 7.658, "b": 4.544, "c": 8.048, "beta": 108.99}, "sites": [["Ba", "1a", 0, 0, 0], ["Ba", "1f", 0, 0.5, 0.5], ["La", "1e", 0.5, 0.5, 0], ["In", "1g", 0.5, 0, 0.5], ["Se", "2m", 0.2703, 0, 0.7685], ["Se", "2n", 0.264, 0.5, 0.2341]], "relaxed_in": "r²SCAN+rVV10", "starting_structure": "a calculated one from the Alexandria database"}, "ground_state": {"method": "r²SCAN+rVV10", "program": "dft", "energy_above_hull_meV_per_atom": 115, "magnetic_order": "none"}, "notes_on_the_results": {"notes": ["Every transition is moved up by 0.34 eV, which makes the least direct gap 1.19 eV, as in HSE06. The band gap in HSE06 is 0.52 eV, and without phonons nothing is absorbed between the two.", "The transition across r²SCAN+rVV10's least direct gap, at a point near k = (0.18, 0, −0.41), is weak: its Kane energy 2|p|²/m is 0.02 eV, as a mean over polarisations. The first transition at that point whose mean Kane energy is 1 eV or more lies 2.23 eV higher.", "Direct absorption that is under 1 per μm, but can still matter in a thick piece, begins at the least direct gap of 1.19 eV.", "Some polarisation reaches 1 per μm at 1.73 eV, and at 2.18 eV all of them do, a spread of 0.45 eV. The first polarisation lies along b and the last perpendicular to the bc plane, 90° apart.", "Up to 8 eV, the mean ε₂, smoothed by 0.1 eV, has peaks of 2.1 at 2.4 eV and 9.6 at 5.6 eV.", "Light of 589 nm lies above the direct gap, so the index there is the real part of a complex one, which we haven't tested and which can change fast with the wavelength. The mean index doesn't rise from 656 nm to 486, where it is 2.93 and 2.81, so it has no Abbe number.", "Sunlight (AM1.5G) offers 66.2 mA/cm² above the band gap of 0.52 eV, of which a film 500 nm thick on a mirror, with no reflection at its front, absorbs 23.5 by direct transitions. With only the radiative loss of a perfect absorber with that gap, a film's efficiency would be 5.0%. With so indirect a gap a real film also absorbs with a phonon's help, as silicon does, and could be far more efficient.", "The onsets share the error of HSE06's gap. In our tests on 27 semiconductors to which it gave under 1 eV, HSE06 missed the measured gap by 0.2 eV on average.", "The remaining notes are on the crystal's structure and ground state.", "In r²SCAN+rVV10, a gap as narrow as this crystal's is often half the real one, or less."]}, "run_times": {"this_property": ["HSE06 single point with band energies (8 atoms, 54 k-points, bands at 5 k-points): 21 s on 16 vCPUs (AMD EPYC).", "r²SCAN+rVV10 single point with independent-particle optics (8 atoms, 120 k-points, 60-point k-mesh for the optics, 122 bands, k·p interpolation between the k-points): 59 s on 4 vCPUs (AMD EPYC).", "r²SCAN+rVV10 single point with independent-particle optics (8 atoms, 120 k-points, 1 k-point for the optics, 36 empty bands): 45 s on 4 vCPUs (AMD EPYC).", "Together these used 13 vCPU-minutes."]}}